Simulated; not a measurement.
{"formula": "Sn2GeS4", "space_group": "P2_1/m", "property": "spin–orbit splittings at the band edges", "method": {"name": "r²SCAN with spin–orbit coupling", "program": "dft", "known_error": "In our tests on 11 semiconductors with no atom heavier than tellurium, r²SCAN's split-off energies were typically 5% under the measured ones (in Carrier and Wei, arXiv:cond-mat/0403409), while its gaps are usually too narrow, and its spin splittings have had only one test against measurement (Sakano et al., arXiv:1205.3005)."}, "notes": ["The bands, and so the gap, were made self-consistent with spin–orbit coupling, with no atom moved.", "The crystal has an inversion, which with time reversal keeps every level twofold, so no band's spins are split.", "Coordinates of k are in the reciprocal axes of the conventional cell.", "The remaining notes are on the crystal's structure and ground state.", "The gap in r²SCAN+rVV10 is typically 20 to 30% too narrow, by our tests."], "values": {"r²SCAN_gap_without_the_coupling_eV": 1.31, "r²SCAN_gap_with_the_coupling_eV": 1.3, "valence_top_at": "near k = (0.5, 0.15, −0.01)", "conduction_bottom_at": "zone-boundary point k = (0.5, 0, −0.5)", "valence_spin_splitting_meV": 0, "valence_spin_splitting_coefficient_α_eV_Å": 0, "conduction_spin_splitting_meV": 0, "conduction_spin_splitting_coefficient_α_eV_Å": 0}, "structure": {"cell": {"a": 6.607, "b": 6.518, "c": 8.371, "beta": 107.05}, "sites": [["Sn", "2e", 0.2164, 0.25, 0.4312], ["Sn", "2e", 0.2767, 0.25, 0.9392], ["Ge", "2e", 0.6954, 0.25, 0.2841], ["S", "2e", 0.874, 0.25, 0.5521], ["S", "2e", 0.9338, 0.25, 0.1452], ["S", "4f", 0.4696, 0.5059, 0.2057]], "relaxed_in": "r²SCAN+rVV10", "starting_structure": "a calculated one from the Alexandria database"}, "ground_state": {"method": "r²SCAN+rVV10", "program": "dft", "energy_above_hull_meV_per_atom": 56, "magnetic_order": "none"}, "notes_on_the_results": {"notes": ["Without the coupling, neither edge is a threefold level that lies clear of the other bands, so no split-off energy is given.", "The remaining notes are on the crystal's structure and ground state.", "Another structure of this formula, one built by analogy with a form of Sn₂SiS₄, in space group P2_1/c, lies 34 meV per atom below the crystal."]}, "run_times": {"this_property": ["r²SCAN single point (14 atoms, 30 k-points): 5 s on 4 vCPUs (AMD EPYC).", "r²SCAN single point (14 atoms, 120 k-points): 5 s on 16 vCPUs (AMD EPYC).", "r²SCAN single point with band energies, 2 runs (14 atoms, 30 k-points): 8 s (bands at 76 k-points) and 8 s (bands at 43 k-points) on 16 vCPUs (AMD EPYC).", "r²SCAN single point with band energies, 2 runs (14 atoms, 30 k-points): 6 s (bands at 9 k-points) and 9 s (bands at 34 k-points) on 4 vCPUs (AMD EPYC).", "r²SCAN+SOC single point with band energies (14 atoms, 30 k-points, with a search for the band edges over many further k-points): 21 s on 16 vCPUs (AMD EPYC).", "Together these used 13 vCPU-minutes."]}}